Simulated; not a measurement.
{"formula": "Nb14WAl", "space_group": "P4/mmm", "property": "orbital make-up of the electronic states", "method": {"name": "r²SCAN, with Löwdin's projections of the states", "program": "our DFT code", "known_error": "In our tests on 61 crystals, our DFT code and VASP agreed within 0.05 eV on a centre and 1 point on a share nine times in ten, but another choice of orbitals often changes a share by 10 to 60% of itself, and typically moves a centre by 0.1 eV, or by 0.3 for an early metal's d and 0.7 for a metal's p."}, "notes": ["Our DFT code projects the states on free atoms' orbitals, made orthogonal by Löwdin's method, and our own script averages over energy, so counts and shares are approximate.", "A shell's centre is the mean energy of the middle 80% of its filled states, over all its element's atoms, and its marks are the means around their 10% and 90% points. Its count includes its share of the bonds, so a formally empty shell has one too.", "Energies are from the Fermi level, and states are counted down to −17 eV. A shell may have gaps between its marks, so its centre is a mean and needn't be a level. Weight in a distant band can pull a mark far out, and the centre too.", "Densities of states are of both spins, and are converged to about 5%, except beside narrow peaks and in dips. Those at the Fermi level are averaged over about 0.1 eV, so beside a steep edge they take in its tail.", "The rest of the states lies in shells that aren't named, such as most elements' outer s, or in no orbital, as between the atoms. Most metals' empty p shells aren't projected on, so their neighbours' counts and shares take in part of that weight.", "These states are calculated without spin–orbit coupling, which would split W 5d."], "values": {"filled_shells": {"Nb 4d": {"electrons_per_atom": 4.2, "centre_eV": -1.77, "lower_mark_eV": -3.5, "upper_mark_eV": -0.4}, "W 5d": {"electrons_per_atom": 4.9, "centre_eV": -2.03, "lower_mark_eV": -3.5, "upper_mark_eV": -0.6}, "Al 3p": {"electrons_per_atom": 2.3, "centre_eV": -2.59, "lower_mark_eV": -4.2, "upper_mark_eV": -0.7}}, "states_at_the_fermi_level_per_eV_per_atom": 1.1, "mean_states_per_eV_per_atom_in_ranges_from_the_fermi_level": {"−1.5 to 0 eV": 1.3, "−0.3 to 0 eV": 1.29, "0 to 0.3 eV": 0.93, "0 to 1.5 eV": 0.66}, "shares_at_the_fermi_level_percent": {"Nb 4d": 80, "W 5d": 4, "Al 3p": 2, "the rest": 14}, "states_at_the_fermi_level_per_eV_per_atom_of_its_element": {"Nb 4d": 1.01, "W 5d": 0.7, "Al 3p": 0.32}}, "structure": {"cell": {"a": 6.568, "c": 6.584}, "sites": [["Nb", "1a", 0, 0, 0], ["Nb", "1c", 0.5, 0.5, 0], ["Nb", "2e", 0, 0.5, 0.5], ["Nb", "2f", 0, 0.5, 0], ["Nb", "8r", 0.2459, 0.2459, 0.2513], ["W", "1b", 0, 0, 0.5], ["Al", "1d", 0.5, 0.5, 0.5]], "relaxed_in": "r²SCAN", "starting_structure": "a calculated one from the Alexandria database"}, "ground_state": {"method": "r²SCAN", "program": "our DFT code", "energy_above_hull_meV_per_atom": 31, "magnetic_order": "none"}, "notes_on_the_results": {"notes": ["Within 1.5 eV of the Fermi level the density of states, per eV and atom and averaged over about 0.1 eV, is highest (1.57) at −1.40 eV. It stays above half of that from −2.08 to +0.53 eV, which reaches beyond those 1.5 eV. Within 1.5 eV of the Fermi level it is lowest (0.34) at +1.15 eV."]}, "run_times": {"this_property": ["Our DFT code, r²SCAN single point with density of states (16 atoms, 6×6×6 k-mesh, 10×10×10 k-mesh for the density of states): 23 s on 16 vCPUs (AMD EPYC)."]}}